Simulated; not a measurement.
{"formula": "Na5CoO2Te", "space_group": "P4/mmm", "property": "relaxed structure and formation energy", "method": {"name": "r²SCAN", "program": "dft", "known_error": "On compounds other than oxides and halides in our tests, it missed measured formation enthalpies by 0.06 eV per atom and volumes by 1.6% on average. Its competing phases and elements may have used any of our builds. Put on one zero, their energies agreed within 0.13 meV per atom in nine of ten, but about one magnetic run in fifty ended in another state."}, "notes": ["A learned potential took the relaxation's first steps, and DFT finished it. No distortion of lower symmetry was looked for, except any that an order of spins or orbitals brings, so the crystal may be unstable against one.", "The values with spin–orbit coupling rest on a further run, with no atom moved and the spins started along c. All the others leave it out.", "The hull is built from a list of measured and predicted phases of these elements, in the same method. Most of those were relaxed by a learned potential and then loosely by DFT, which in a few left the potential's cell as it was.", "In our tests the cohesive energies of 22 transition metals missed by 0.4 eV per atom on average, and a compound carries its elements' errors in proportion.", "A label such as Na1 counts that element's sites, in the structure's order.", "Our list of phases has no other structure of this formula, so none was compared.", "Its gap is called direct or indirect in the zone of the magnetic cell, which is twice as large as the crystal's primitive cell and folds its bands.", "r²SCAN can choose the wrong magnetic order, or give one to a crystal that really has none."], "caution": "Some of these results are doubtful; see the notes after them.", "values": {"formation_energy_eV_per_atom": -1.234, "energy_above_hull_meV_per_atom": 0, "cohesive_energy_eV_per_atom": 3.24, "band_gap_eV": 1.08, "gap_is_direct": true, "least_direct_gap_eV": 1.08, "density_g_per_cm3": 3.02, "volume_Å3_per_atom": 20.41, "magnetic_order": "antiferromagnetic", "kind_of_order_is_decided_in_this_method": true, "net_moment_μB_per_formula_unit": 0.0, "formation_energy_with_spin_orbit_eV_per_atom": -1.232, "band_gap_with_spin_orbit_eV": 1.04, "dimensions_of_bonding": 3, "is_polar": false, "nearest_neighbours_Å": {"Co–O": 1.74, "Na–O": 2.34, "Na–Te": 3.22}, "neighbours": {"Na1": "2 O at 2.34 Å (180° apart), 8 Na at 3.22 Å and 4 Te at 3.36 Å [NaO₂Te₄ octahedron]", "Na2": "2 O at 2.38 Å (172° apart), 2 Co at 3.04 Å, 2 Na at 3.22 Å and 2 Te at 3.22 Å", "Co": "2 O at 1.74 Å (180° apart)", "O": "1 Co at 1.74 Å and 5 Na (1 at 2.34 and 4 at 2.38 Å) [OCoNa₅ octahedron, angles 86 to 94°]", "Te": "12 Na (8 at 3.22 and 4 at 3.36 Å) [TeNa₁₂ cuboctahedron]"}, "lowest_mixture_of_other_formulas": [{"formula": "Na4CoO3", "space_group": "Cc", "share_of_atoms": 0.444, "formation_energy_eV_per_atom": -1.387}, {"formula": "Na2Te", "space_group": "Fm-3m", "share_of_atoms": 0.333, "formation_energy_eV_per_atom": -1.128, "structure_is_from": "the Materials Project"}, {"formula": "Na2O", "space_group": "Fm-3m", "share_of_atoms": 0.167, "formation_energy_eV_per_atom": -1.356, "structure_is_from": "the Materials Project"}, {"formula": "Co", "share_of_atoms": 0.056}], "energy_above_that_mixture_meV_per_atom": -16}, "structure": {"cell": {"a": 4.746, "c": 8.155}, "sites": [["Na", "1a", 0, 0, 0], ["Na", "4i", 0, 0.5, 0.2663], ["Co", "1b", 0, 0, 0.5], ["O", "2g", 0, 0, 0.2871], ["Te", "1c", 0.5, 0.5, 0]], "relaxed_in": "r²SCAN", "before_relaxation": {"source": "a calculated one from the Alexandria database", "space_group": "P4/mmm", "cell": {"a": 4.793, "c": 8.3}, "sites": [["Na", "1a", 0, 0, 0], ["Na", "4i", 0, 0.5, 0.2636], ["Co", "1b", 0, 0, 0.5], ["O", "2g", 0, 0, 0.2871], ["Te", "1c", 0.5, 0.5, 0]]}}, "notes_on_the_results": {"notes": ["Through its 2 O and 4 Te, Na1 shares faces with 8 Na, edges with 4 Na, and corners with 20 Na (Na–Te–Na 121 to 180°). Through its 2 O and 2 Te, Na2 shares faces with 2 Na, edges with 5 Na, and corners with 14 Na (Na–Te/O–Na 95 to 180°). That count leaves out Co.", "The formation energy is relative to bcc Na, ferromagnetic fcc Co (lower in r²SCAN than its usual form), O₂ molecules and trigonal Te.", "The relaxed crystal is itself among the listed phases, one from Alexandria.", "Without a U, the gap in r²SCAN of a compound with moments on an open d shell can be several times too narrow."]}, "run_times": {"relaxation_and_ground_state": ["The learned potential PET-OMat, first guess at the structure, which DFT may not use (9 atoms): 8 s on 4 vCPUs (AMD EPYC).", "r²SCAN single point, 11 runs: from 6 s (9 atoms, 75 k-points, light settings) to 25 s (9 atoms, 256 k-points, spin-polarised) on 4 vCPUs (Intel Xeon), summing to 2.5 min.", "r²SCAN single point (18 atoms, 128 k-points, spin-polarised): 7 s on 16 vCPUs (Intel Xeon).", "r²SCAN relaxation (9 atoms, 75 k-points, spin-polarised, 5 steps): 15 s on 4 vCPUs (Intel Xeon).", "r²SCAN single point with band energies, 2 runs (18 atoms, 128 k-points, spin-polarised): 14 s (bands at 13 k-points) and 17 s (bands at 39 k-points) on 16 vCPUs (Intel Xeon).", "r²SCAN single point with band energies (18 atoms, 3×3×3 k-mesh, bands at 8 k-points, spin-polarised): 18 s on 4 vCPUs (Intel Xeon).", "r²SCAN+SOC single point with band energies (18 atoms, 3×3×3 k-mesh, bands at 8 k-points): 10 s on 16 vCPUs (AMD EPYC).", "Together these used 25 vCPU-minutes."]}}